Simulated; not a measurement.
{"material": "amorphous SiO₂/largely crystalline HfO₂ with an oxide layer of Mo", "family": "dipole layers between amorphous silica and largely crystalline hafnia", "design": {"dopant": "Mo", "codopant": null, "share": 50}, "added_cations_1e14_per_cm2": {"Mo": 7.26}, "method": "Learned potentials made this structure. NEP89 quenched the two films, and PET-MAD relaxed them, and then, with every mass set to 25 u, melted the middle of the stack at 5000 K, held it at 3200 K for 4.5 ps, cooled it to 1400 K in 9 ps and then to 100 K, and relaxed it. r²SCAN at 500 eV (PAW, Γ point, dipole correction) then relaxed it for up to 12 steps, towards 0.12 eV/Å. Atoms tagged 0 stayed where the potentials put them, and those tagged 2 moved as one body. The undoped stacks' and crystalline oxides' values were calculated beforehand in the DFT code, with the same PAW files. A threshold shift is the vacuum step of a blank, which is the same stack with a layer of HfO₂, less this stack's.", "check_against_measurements": "This method missed its check: for six elements, differences between mean shifts were 0.32 V off, where 0.25 was allowed and predicting no change gives 0.44. That supports a large change's direction, and not its size. The other quantities are unchecked. No measured shift was compared for Mo.", "limits": "There is no silicon channel, gate metal or fixed charge, and the layer was put at the interface by hand. The potentials have no explicit long-range electrostatics. PET-MAD's energies favour large dipoles more than r²SCAN's do, so it probably exaggerates differences between layers. The slab's free faces can set its gap. The melt's height is fixed by an assumed volume for each oxide, which the added thickness mostly repeats.", "note": "This is one small glass. Its step scatters from glass to glass by 0.6 to 1.2 V, depending on the layer, so only the mean of many is a prediction. A state's shares are as the DFT code divides it among the atoms, and another division would give other shares.", "zero_of_the_shifts": "The blank only adds HfO₂ to HfO₂, which should shift nothing, yet its vacuum step lies 0.26 ± 0.05 V from that of the stack with no layer, for an unknown cause. So the zero of these shifts is unsure by about that much, and those from the blank were mostly more negative than the measured ones. This layer's mean shift is negative from the blank and positive from the stack with no layer, so the calculation doesn't show which way it moves a threshold.", "threshold_shift_of_all_cells_V": {"mean": -0.252, "standard_error": 0.083, "cells": 124, "mean_from_the_stack_with_no_layer": 0.008}, "r2SCAN": {"vacuum_step_hafnia_less_silica_eV": -0.378, "slab_gap_eV": 1.487, "highest_filled_state_shares": {"O": 0.96, "Si": 0.0, "Hf": 0.04, "Mo": 0.0}, "lowest_empty_state_shares": {"O": 0.38, "Si": 0.01, "Hf": 0.02, "Mo": 0.59}, "threshold_shift_V": -0.169, "largest_force_left_eV_per_angstrom": 0.111, "dopants": {"Mo": {"effective_coordination_number": 4.18, "oxygen_bond_angstrom": 1.797, "share_of_its_oxygens_on_Si": 0.25, "share_of_its_oxygens_on_Hf": 0.56}}, "Si_O_Si_bridges": 42, "oxygens_on_one_Si": 13, "O_O_bonds": 0}, "structure_from_the_learned_potentials": {"cell_angstrom": [10.5, 10.5, 31.0], "elements": "O O Si Si O O O O O Si O O O Si Si Si O O Si O Si O O Si O Si O Si O O O O O O O Si Si O Si O Si Si Si O O O Si Si O Si O O O O Si O O Si O O O O O O Si O O O O O Si O Hf O O O O Hf Hf Hf O O O O O Hf O Hf O Hf O O O O Hf Hf O O Hf O O O Hf Hf Hf O O O O Hf O O Hf O O Hf Hf O O O O O O O O Hf O Hf O O O O Hf O O O Hf Hf O Hf O O Hf O O O O O O O O O O Mo O O O O O O Mo O O Mo O O O O Mo Mo Mo Mo Mo O O O", "tags": "01011100010100111110101100111011011000000010000101000001101110110101001122121222111121212111222212121112122211222112112212211112111212212221121211111111111111111111111111111111", "positions_angstrom": [[4.548, 9.423, 6.417], [9.833, 3.444, 9.518], [1.286, 8.733, 9.026], [0.646, 2.537, 9.89], [8.71, 8.068, 12.887], [3.328, 0.743, 10.571], [8.358, 1.677, 8.587], [8.595, 7.397, 7.88], [8.01, 4.345, 7.692], [4.402, 6.205, 10.392], [7.079, 8.586, 5.927], [2.206, 0.05, 12.808], [4.397, 6.359, 8.804], [4.321, 5.8, 7.307], [5.66, 3.916, 11.639], [1.914, 0.304, 11.235], [8.495, 6.77, 10.484], [7.498, 3.734, 18.051], [0.695, 4.229, 13.582], [0.946, 1.65, 8.569], [9.369, 7.552, 9.302], [2.76, 8.645, 8.338], [5.883, 1.202, 9.794], [3.407, 10.129, 13.819], [8.089, 6.135, 5.701], [7.242, 4.876, 6.348], [7.98, 0.74, 17.876], [4.357, 1.767, 9.896], [5.138, 4.216, 13.167], [6.336, 0.711, 5.445], [5.68, 5.306, 10.824], [3.031, 5.682, 11.039], [6.229, 2.314, 7.484], [7.145, 3.301, 11.839], [4.541, 3.018, 10.909], [0.662, 1.818, 6.958], [0.393, 9.435, 6.351], [3.767, 2.085, 8.419], [6.037, 2.273, 5.887], [2.039, 2.406, 6.382], [8.977, 3.139, 8.156], [6.831, 1.205, 8.485], [5.46, 8.322, 12.171], [0.237, 0.528, 6.052], [6.647, 10.227, 7.864], [4.456, 2.57, 5.746], [3.451, 2.866, 7.001], [8.256, 8.2, 11.293], [1.895, 8.942, 5.909], [1.924, 4.625, 11.509], [9.952, 2.892, 6.873], [6.951, 3.549, 5.375], [3.434, 4.455, 7.284], [9.718, 8.455, 5.758], [8.378, 7.651, 6.293], [4.557, 9.37, 12.942], [1.791, 3.621, 10.238], [3.227, 8.516, 6.764], [8.482, 7.15, 15.508], [2.247, 3.884, 12.963], [7.459, 9.716, 14.757], [3.613, 6.975, 6.437], [4.01, 7.074, 21.924], [4.324, 0.82, 14.45], [6.135, 9.835, 6.367], [0.135, 5.53, 14.578], [0.512, 7.299, 9.202], [9.131, 8.995, 10.155], [0.296, 9.447, 7.964], [5.799, 5.492, 6.741], [6.988, 3.702, 16.545], [1.45, 9.461, 10.453], [1.467, 0.155, 24.095], [5.302, 8.909, 23.616], [1.291, 7.217, 21.991], [0.098, 0.158, 25.568], [1.609, 5.17, 19.925], [9.304, 1.904, 25.195], [1.466, 7.155, 24.094], [9.304, 8.903, 25.198], [6.304, 0.106, 22.017], [7.045, 1.952, 14.015], [5.911, 8.941, 19.609], [3.307, 8.932, 20.36], [5.347, 7.158, 25.574], [7.203, 7.409, 19.93], [8.159, 0.154, 25.624], [3.234, 3.822, 19.656], [2.579, 1.905, 23.811], [5.142, 5.381, 21.55], [0.955, 7.735, 16.341], [8.215, 8.433, 18.218], [0.099, 7.157, 25.569], [8.158, 3.655, 25.622], [4.051, 8.903, 25.199], [6.715, 7.155, 24.1], [5.625, 10.324, 17.173], [0.051, 5.41, 23.611], [6.088, 0.758, 15.214], [7.827, 1.905, 23.812], [2.116, 10.433, 18.725], [3.606, 8.304, 17.585], [2.636, 7.049, 20.445], [1.466, 3.655, 24.094], [0.002, 8.615, 21.373], [8.158, 7.154, 25.625], [5.347, 0.156, 25.573], [7.828, 5.406, 23.811], [9.361, 4.283, 20.351], [4.986, 9.054, 21.555], [7.829, 8.904, 23.812], [5.347, 3.656, 25.574], [4.051, 5.404, 25.2], [7.812, 5.203, 13.518], [3.768, 0.363, 21.93], [4.052, 1.903, 25.201], [1.985, 9.497, 16.829], [9.089, 7.232, 20.722], [0.052, 8.909, 23.612], [5.301, 5.409, 23.617], [6.478, 7.467, 21.822], [0.098, 3.656, 25.567], [2.906, 3.656, 25.622], [3.513, 3.406, 15.43], [1.666, 5.134, 16.818], [5.326, 1.849, 21.491], [3.953, 3.69, 21.594], [6.716, 0.154, 24.101], [1.974, 0.939, 16.222], [5.218, 3.191, 19.401], [6.524, 3.61, 21.939], [2.907, 0.154, 25.623], [7.544, 3.69, 20.064], [0.051, 1.91, 23.609], [2.58, 8.905, 23.808], [7.074, 1.701, 20.161], [9.303, 5.404, 25.196], [6.715, 3.655, 24.1], [5.3, 1.91, 23.616], [10.286, 5.849, 19.673], [0.832, 7.804, 19.63], [2.906, 7.154, 25.621], [5.954, 1.463, 18.517], [2.579, 5.405, 23.81], [4.046, 5.701, 19.786], [6.088, 6.922, 18.161], [8.194, 3.621, 15.484], [2.813, 9.273, 15.037], [1.236, 10.279, 21.562], [9.737, 5.864, 17.723], [5.876, 8.086, 15.857], [10.452, 9.926, 17.235], [6.061, 2.306, 16.548], [8.063, 3.526, 13.528], [9.8, 3.248, 13.214], [0.735, 1.434, 11.092], [6.105, 7.325, 13.347], [0.261, 2.662, 17.549], [4.581, 7.662, 11.03], [2.173, 2.11, 20.379], [9.084, 9.964, 18.348], [6.715, 5.508, 20.213], [0.51, 5.155, 12.118], [0.363, 6.088, 16.297], [3.55, 6.098, 14.807], [0.946, 3.266, 14.977], [4.489, 0.818, 19.707], [6.794, 8.896, 11.43], [5.385, 8.405, 17.513], [4.462, 4.681, 14.812], [7.556, 7.981, 14.36], [1.641, 2.66, 16.572], [2.572, 0.381, 20.404], [5.922, 4.842, 15.984], [2.926, 3.025, 17.842], [9.494, 10.023, 20.072]]}, "structure_after_r2SCAN": {"cell_angstrom": [10.5, 10.5, 31.0], "elements": "O O Si Si O O O O O Si O O O Si Si Si O O Si O Si O O Si O Si O Si O O O O O O O Si Si O Si O Si Si Si O O O Si Si O Si O O O O Si O O Si O O O O O O Si O O O O O Si O Hf O O O O Hf Hf Hf O O O O O Hf O Hf O Hf O O O O Hf Hf O O Hf O O O Hf Hf Hf O O O O Hf O O Hf O O Hf Hf O O O O O O O O Hf O Hf O O O O Hf O O O Hf Hf O Hf O O Hf O O O O O O O O O O Mo O O O O O O Mo O O Mo O O O O Mo Mo Mo Mo Mo O O O", "tags": "01011100010100111110101100111011011000000010000101000001101110110101001122121222111121212111222212121112122211222112112212211112111212212221121211111111111111111111111111111111", "positions_angstrom": [[4.548, 9.423, 6.417], [9.824, 3.445, 9.516], [1.286, 8.733, 9.026], [0.644, 2.552, 9.879], [8.641, 8.2, 12.834], [3.343, 0.827, 10.61], [8.358, 1.677, 8.587], [8.595, 7.397, 7.88], [8.01, 4.345, 7.692], [4.37, 6.301, 10.394], [7.079, 8.586, 5.927], [2.208, 0.065, 12.794], [4.397, 6.359, 8.804], [4.321, 5.8, 7.307], [5.68, 4.019, 11.573], [1.924, 0.339, 11.226], [8.5, 6.787, 10.478], [7.604, 3.9, 17.908], [0.678, 4.304, 13.501], [0.946, 1.65, 8.569], [9.372, 7.556, 9.297], [2.76, 8.645, 8.338], [5.886, 1.212, 9.795], [3.464, 10.248, 13.772], [8.089, 6.135, 5.701], [7.242, 4.876, 6.348], [8.029, 0.857, 17.709], [4.375, 1.814, 9.89], [5.157, 4.228, 13.112], [6.336, 0.711, 5.445], [5.674, 5.469, 10.871], [3.005, 5.73, 10.992], [6.229, 2.314, 7.484], [7.166, 3.4, 11.703], [4.579, 3.143, 10.79], [0.662, 1.818, 6.958], [0.393, 9.435, 6.351], [3.767, 2.085, 8.419], [6.037, 2.273, 5.887], [2.039, 2.406, 6.382], [8.977, 3.139, 8.156], [6.831, 1.205, 8.485], [5.444, 8.418, 12.104], [0.237, 0.528, 6.052], [6.647, 10.227, 7.864], [4.456, 2.57, 5.746], [3.451, 2.866, 7.001], [8.231, 8.238, 11.244], [1.895, 8.942, 5.909], [1.902, 4.671, 11.44], [9.952, 2.892, 6.873], [6.951, 3.549, 5.375], [3.434, 4.455, 7.284], [9.718, 8.455, 5.758], [8.378, 7.651, 6.293], [4.657, 9.563, 12.879], [1.784, 3.653, 10.18], [3.227, 8.516, 6.764], [8.502, 7.263, 15.42], [2.215, 3.914, 12.877], [7.509, 9.87, 14.706], [3.613, 6.975, 6.437], [4.089, 7.217, 21.781], [4.324, 1.0, 14.365], [6.135, 9.835, 6.367], [0.139, 5.622, 14.484], [0.512, 7.299, 9.202], [9.136, 9.012, 10.113], [0.296, 9.447, 7.964], [5.799, 5.492, 6.741], [7.044, 3.833, 16.426], [1.472, 9.498, 10.432], [1.56, 0.296, 23.943], [5.395, 9.05, 23.464], [1.359, 7.36, 21.822], [0.192, 0.3, 25.416], [1.709, 5.321, 19.753], [9.397, 2.046, 25.043], [1.56, 7.296, 23.942], [9.397, 9.044, 25.046], [6.405, 0.238, 21.854], [7.045, 2.066, 13.879], [5.971, 9.061, 19.426], [3.398, 9.089, 20.24], [5.44, 7.299, 25.422], [7.297, 7.538, 19.781], [8.252, 0.296, 25.472], [3.321, 3.971, 19.51], [2.672, 2.046, 23.66], [5.238, 5.528, 21.396], [1.046, 7.815, 16.248], [8.293, 8.578, 18.092], [0.193, 7.299, 25.417], [8.252, 3.796, 25.47], [4.144, 9.045, 25.047], [6.809, 7.296, 23.948], [5.649, 10.439, 17.044], [0.145, 5.552, 23.459], [6.106, 0.893, 15.092], [7.92, 2.046, 23.66], [2.2, 10.57, 18.604], [3.66, 8.369, 17.528], [2.736, 7.204, 20.286], [1.56, 3.796, 23.942], [0.089, 8.786, 21.239], [8.251, 7.295, 25.473], [5.44, 0.298, 25.421], [7.921, 5.547, 23.659], [9.459, 4.433, 20.22], [5.07, 9.198, 21.421], [7.923, 9.045, 23.66], [5.441, 3.798, 25.422], [4.144, 5.546, 25.048], [7.815, 5.285, 13.395], [3.852, 0.501, 21.811], [4.145, 2.045, 25.049], [2.045, 9.594, 16.756], [9.171, 7.414, 20.579], [0.146, 9.05, 23.46], [5.394, 5.551, 23.465], [6.557, 7.609, 21.654], [0.192, 3.797, 25.415], [3.0, 3.797, 25.47], [3.524, 3.558, 15.363], [1.687, 5.197, 16.69], [5.421, 1.986, 21.358], [4.052, 3.834, 21.432], [6.809, 0.295, 23.949], [2.009, 1.04, 16.112], [5.296, 3.326, 19.211], [6.614, 3.75, 21.777], [3.0, 0.296, 25.471], [7.649, 3.825, 19.92], [0.145, 2.051, 23.458], [2.673, 9.046, 23.656], [7.158, 1.845, 20.006], [9.396, 5.546, 25.044], [6.808, 3.796, 23.948], [5.394, 2.051, 23.464], [10.386, 6.008, 19.584], [0.932, 7.96, 19.478], [2.999, 7.296, 25.47], [6.023, 1.582, 18.388], [2.672, 5.546, 23.658], [4.15, 5.846, 19.642], [6.177, 7.044, 18.011], [8.221, 3.726, 15.339], [2.957, 9.364, 15.01], [1.319, 10.443, 21.436], [9.801, 6.0, 17.643], [5.908, 8.209, 15.734], [10.508, 10.041, 17.048], [6.126, 2.437, 16.429], [8.083, 3.616, 13.395], [9.823, 3.311, 13.098], [0.741, 1.462, 11.086], [6.098, 7.441, 13.275], [0.262, 2.679, 17.463], [4.453, 7.77, 11.038], [2.282, 2.264, 20.255], [9.164, 10.11, 18.194], [6.821, 5.642, 20.062], [0.505, 5.238, 12.035], [0.399, 6.191, 16.192], [3.592, 6.218, 14.676], [0.927, 3.355, 14.903], [4.581, 0.943, 19.597], [6.75, 8.899, 11.263], [5.432, 8.526, 17.424], [4.502, 4.8, 14.736], [7.516, 8.124, 14.343], [1.641, 2.748, 16.486], [2.662, 0.531, 20.287], [5.966, 4.977, 15.898], [2.933, 3.121, 17.73], [9.59, 10.187, 19.912]]}, "run_times": ["melt and quench of 2 cells with the learned potential PET-MAD, 64 runs (176 atoms): 2,245 to 7,920 s each on 4 vCPUs (AMD EPYC, Intel Xeon).", "r²SCAN relaxation, 128 runs (176 atoms): 134 to 1,519 s each on 16 vCPUs (AMD EPYC, Intel Xeon).", "HSE06 single point, 4 runs (176 atoms): 613 to 1,022 s each on 16 vCPUs (AMD EPYC, Intel Xeon)."]}